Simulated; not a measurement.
{"formula": "Tl2Hg2PdCl8", "space_group": "C2/m", "property": "relaxed structure and formation energy", "method": {"name": "r²SCAN+rVV10", "program": "our DFT code", "known_error": "On compounds with a large volume per atom in our tests, it missed measured formation enthalpies by 0.06 eV per atom and volumes by 1.7% on average. Its competing phases and elements may have used any of our builds. Put on one zero, their energies agreed within 0.13 meV per atom in nine of ten, but about one magnetic run in fifty ended in another state."}, "notes": ["A learned potential took the relaxation's first steps, and DFT finished it. No distortion of lower symmetry was looked for, except any that an order of spins or orbitals brings, so the crystal may be unstable against one.", "The values with spin–orbit coupling rest on a further run, with no atom moved. All the others leave it out. In our tests on six compounds, our DFT code and VASP differed by 0.01 eV per atom on average in the coupling's effect on the formation energy.", "The hull is built from a list of measured and predicted phases of these elements, in the same method. Most of those were relaxed by a learned potential and then loosely by DFT, which in a few left the potential's cell as it was.", "In our tests the cohesive energies of 22 transition metals missed by 0.4 eV per atom on average, and a compound carries its elements' errors in proportion.", "Without spin–orbit coupling, which lowers free atoms of Tl, Pb, Bi and Po, the cohesive energy is too high.", "A label such as Cl1 counts that element's sites, in the structure's order.", "Our list of phases has no other structure of this formula, so none was compared.", "In our tests on compounds of Rh, Ir, Pd, Pt or Au with oxygen or a halogen, the gap in r²SCAN+rVV10 was typically 30 to 50% narrower than HSE06's, which may itself be too wide."], "structure": {"cell": {"a": 11.287, "b": 6.633, "c": 9.571, "beta": 108.74}, "sites": [["Tl", "4i", 0.3983, 0, 0.1663], ["Hg", "4i", 0.134, 0, 0.4029], ["Pd", "2a", 0, 0, 0], ["Cl", "4i", 0.0849, 0, 0.6959], ["Cl", "4i", 0.3517, 0, 0.5068], ["Cl", "8j", 0.138, 0.2431, 0.1305]], "relaxed_in": "r²SCAN+rVV10", "before_relaxation": {"source": "a measured one from the Crystallography Open Database", "space_group": "C2/m", "cell": {"a": 11.358, "b": 6.728, "c": 9.752, "beta": 109.32}, "sites": [["Tl", "4i", 0.3982, 0, 0.1644], ["Hg", "4i", 0.134, 0, 0.4007], ["Pd", "2a", 0, 0, 0], ["Cl", "4i", 0.0823, 0, 0.695], ["Cl", "4i", 0.3494, 0, 0.506], ["Cl", "8j", 0.1362, 0.2397, 0.1289]]}}, "values": {"formation_energy_eV_per_atom": -0.965, "energy_above_hull_meV_per_atom": 0, "cohesive_energy_eV_per_atom": 2.59, "band_gap_eV": 1.81, "gap_is_direct": false, "least_direct_gap_eV": 1.88, "density_g_per_cm3": 5.87, "volume_Å3_per_atom": 26.1, "magnetic_order": "none", "formation_energy_with_spin_orbit_eV_per_atom": -0.934, "band_gap_with_spin_orbit_eV": 1.77, "least_direct_gap_with_spin_orbit_eV": 1.82, "dimensions_of_bonding": 3, "is_polar": false, "nearest_neighbours_Å": {"Pd–Cl": 2.31, "Hg–Cl": 2.34, "Tl–Cl": 3.22}, "neighbours": {"Tl": "10 Cl at 3.22 to 3.55 Å", "Hg": "5 Cl (2 at 2.34, 1 at 3.03 and 2 at 3.08 Å, the nearest two 179° apart) [2 more Cl at 3.42 Å]", "Pd": "4 Cl at 2.31 Å [PdCl₄ square]", "Cl1": "2 Hg at 2.34 and 3.03 Å (96° apart) and 2 Tl at 3.55 Å", "Cl2": "1 Hg at 2.34 Å and 2 Tl at 3.46 and 3.48 Å", "Cl3": "1 Pd at 2.31 Å, 1 Hg at 3.08 Å and 3 Tl (1 at 3.22, 1 at 3.27 and 1 at 3.31 Å)"}, "shortest_distances_of_other_pairs_Å": {"Hg–Pd": 3.66}, "lowest_mixture_of_other_formulas": [{"formula": "TlPdCl3", "space_group": "Pm-3m", "share_of_atoms": 0.385, "formation_energy_eV_per_atom": -0.945, "structure_is_from": "our own calculations"}, {"formula": "TlHg5Cl11", "space_group": "C2/m", "share_of_atoms": 0.327, "formation_energy_eV_per_atom": -0.899, "structure_is_from": "the Materials Project"}, {"formula": "TlHgCl3", "space_group": "Pnma", "share_of_atoms": 0.288, "formation_energy_eV_per_atom": -1.022, "structure_is_from": "the Materials Project"}], "energy_above_that_mixture_meV_per_atom": -13}, "measured": ["Measured at an unlisted temperature: a = 11.358 Å, b = 6.728 Å, c = 9.752 Å and β = 109.32° (Keller and Schröder, Journal of the Less-Common Metals 154, 295, 1989; COD 1530144). The relaxed volume is 3.5% smaller. In the measured cell, the relaxed fractional coordinates put every atom within 0.04 Å of its measured place.", "Measured: volume 27.05 Å³/atom (diffraction)."], "notes_on_the_results": {"notes": ["Through its 10 Cl, Tl shares faces with 1 Tl and 1 Hg, edges with 3 Tl, 2 Hg and 3 Pd, and corners with 6 Tl and 5 Hg. Through its 5 Cl, Hg shares a face with 1 Tl, edges with 2 Tl, 1 Hg and 1 Pd, and corners with 5 Tl. Through its 4 Cl, Pd shares edges with 6 Tl and 2 Hg.", "The formation energy is relative to hcp Tl, solid Hg, fcc Pd (ferromagnetic in r²SCAN+rVV10, unlike the real metal; the moments lower that metal by about 10 meV per Pd atom) and Cl₂ molecules.", "The relaxed crystal is itself among the listed phases, one from the Materials Project, and the Materials Project or the COD lists a sample in its space group.", "No moments survive from a start with parallel spins.", "The band gap is indirect, from the zone-boundary point k = (1, 0, −0.5) to a point near k = (0, 0.48, 0.47). The least direct gap lies at a point near k = (0.33, 0.5, −0.02). Here k is in the reciprocal axes of the conventional cell."]}, "run_times": {"relaxation_and_ground_state": ["Our DFT code, r²SCAN+rVV10 single point, 2 runs (13 atoms): 10 s (18 k-points) and 18 s (30 k-points, spin-polarised) on 4 vCPUs (AMD EPYC).", "Our DFT code, r²SCAN+rVV10 relaxation, 2 runs (13 atoms): 11 s (120 k-points, 2 steps) and 12 s (30 k-points, 8 steps) on 16 vCPUs (AMD EPYC).", "Our DFT code, r²SCAN+rVV10 single point with band energies, 2 runs (13 atoms, 30 k-points): 11 s (bands at 63 k-points) and 13 s (bands at 78 k-points) on 16 vCPUs (AMD EPYC).", "Our DFT code, r²SCAN+rVV10 single point with band energies, 2 runs (13 atoms, 30 k-points, bands at 15 k-points): 11 to 12 s each on 4 vCPUs (AMD EPYC).", "Our DFT code, r²SCAN+rVV10+SOC single point with band energies (13 atoms, 18 k-points, bands at 11 k-points): 13 s on 16 vCPUs (AMD EPYC).", "Together these used 19 vCPU-minutes."]}}